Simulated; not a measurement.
{"formula": "C17H12FNO", "space_group": "P-1", "property": "refractive index and optical absorption", "method": {"name": "r²SCAN+rVV10 by independent particles, moved to HSE06's gap, without excitons, local fields, phonons or spin–orbit coupling", "program": "dft", "known_error": "In our tests on three crystals of molecules or rare-gas atoms the refractive index was 6 to 9% too high, partly because their relaxed cells are denser than the measured ones."}, "notes": ["Local fields, which are strong in a molecule or a molecular ion, would lower the index most along its bonds, and can halve the birefringence, though they hardly changed a carbonate's.", "The onsets rest on HSE06's gap, which is too narrow in such crystals, and leave out excitons, which lower a real edge and so take back much of that error, or reverse it. In our two tests, that gap lay 0.3 and 0.4 eV above the measured edge of absorption.", "Coordinates of k are in the reciprocal axes of the conventional cell.", "The remaining notes are on the crystal's structure and ground state.", "In a crystal of molecules, the gap in r²SCAN+rVV10 was typically 35 to 45% narrower than by G₀W₀ in our tests."], "values": {"refractive_index_at_long_wavelengths": 1.88, "electronic_permittivity": 3.52, "refractive_index_at_589_nm": 1.96, "refractive_index_at_589_nm_by_polarisation": {"at 43° from b": 1.69, "at 32° from a": 2.02, "at 51° from c": 2.14}, "birefringence_at_long_wavelengths": 0.363, "birefringence_at_589_nm": 0.443, "abbe_number": 13, "onset_of_direct_absorption_at_1_per_μm_eV": 3.52, "onset_above_band_gap_eV": 0.01, "onset_of_direct_absorption_at_10_per_μm_eV": 3.57, "direct_absorption_at_589_nm_per_μm": 0, "efficiency_of_an_ideal_solar_cell_0.5_μm_thick_by_direct_absorption_percent": 1.2}, "structure": {"cell": {"a": 5.072, "b": 10.165, "c": 12.456, "alpha": 72.63, "beta": 80.79, "gamma": 81.94}, "sites": [["C", "2i", 0.0512, 0.1421, 0.1379], ["C", "2i", 0.0523, 0.0598, 0.7003], ["C", "2i", 0.0834, 0.9789, 0.8141], ["C", "2i", 0.1114, 0.9862, 0.3605], ["C", "2i", 0.1569, 0.2714, 0.5372], ["C", "2i", 0.2101, 0.1829, 0.1992], ["C", "2i", 0.1907, 0.5039, 0.3181], ["C", "2i", 0.1943, 0.1801, 0.6531], ["C", "2i", 0.2177, 0.5829, 0.2055], ["C", "2i", 0.2389, 0.1041, 0.3114], ["C", "2i", 0.2494, 0.0209, 0.8764], ["C", "2i", 0.3412, 0.536, 0.8256], ["C", "2i", 0.3591, 0.2152, 0.7162], ["C", "2i", 0.3687, 0.6144, 0.713], ["C", "2i", 0.3848, 0.1362, 0.8285], ["C", "2i", 0.3981, 0.4051, 0.3595], ["C", "2i", 0.4507, 0.5613, 0.1361], ["H", "2i", 0.0256, 0.2021, 0.0515], ["H", "2i", 0.0093, 0.5184, 0.3734], ["H", "2i", 0.0596, 0.661, 0.1724], ["H", "2i", 0.1366, 0.9268, 0.4466], ["H", "2i", 0.1622, 0.5512, 0.8826], ["H", "2i", 0.2081, 0.6911, 0.6808], ["H", "2i", 0.2691, 0.959, 0.9629], ["H", "2i", 0.314, 0.2751, 0.162], ["H", "2i", 0.3655, 0.1365, 0.3592], ["H", "2i", 0.4666, 0.3067, 0.6802], ["H", "2i", 0.4374, 0.7103, 0.4961], ["H", "2i", 0.5129, 0.1671, 0.8765], ["O", "2i", 0.0642, 0.7006, 0.4979], ["N", "2i", 0.3831, 0.3225, 0.4731], ["F", "2i", 0.4763, 0.6396, 0.0265]], "relaxed_in": "r²SCAN+rVV10", "starting_structure": "a measured one from the Crystallography Open Database"}, "ground_state": {"method": "r²SCAN+rVV10", "program": "dft", "energy_above_hull_meV_per_atom": 211, "magnetic_order": "none"}, "notes_on_the_results": {"notes": ["Every transition is moved up by 0.65 eV, which makes the least direct gap 3.52 eV, as in HSE06. That is also its band gap, to within 0.02 eV.", "The transition across r²SCAN+rVV10's least direct gap, at the zone-boundary point k = (0.5, 0, 0.5), is forbidden or nearly so: its Kane energy 2|p|²/m is under 0.01 eV. The first transition at that point whose mean Kane energy is 1 eV or more lies 0.89 eV higher. But absorption is strong just above that gap, so the transition across the least direct gap doesn't describe the edge.", "Some polarisation reaches 1 per μm at 3.52 eV, and at 3.98 eV all of them do, a spread of 0.46 eV. The first polarisation lies at 36° from c and the last at 28° from b, 80° apart.", "Up to 11 eV, the mean ε₂, smoothed by 0.1 eV, has 5 peaks, of which the lowest in energy and the most prominent are 2.4 at 3.9 eV, 6.3 at 4.9 eV, 4.0 at 5.8 eV and 1.7 at 6.7 eV.", "The remaining notes are on the crystal's structure and ground state.", "Its volume ends 5% smaller than in the measured structure from which it began. The calculation leaves out thermal and zero-point expansion."]}, "run_times": {"this_property": ["HSE06 single point with band energies (64 atoms, 20 k-points, bands at 7 k-points): 30 s on 32 vCPUs (AMD EPYC).", "r²SCAN+rVV10 single point with independent-particle optics (64 atoms, 30 k-points, 248 bands, k·p interpolation between the k-points): 1.7 min on 16 vCPUs (Intel Xeon).", "r²SCAN+rVV10 single point with independent-particle optics (64 atoms, 30 k-points, 1 k-point for the optics, 88 empty bands): 24 s on 16 vCPUs (AMD EPYC).", "Together these used 49 vCPU-minutes."]}}